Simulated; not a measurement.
{"formula": "La6PdSn2", "space_group": "P-62m", "property": "orbital make-up of the electronic states", "method": {"name": "r²SCAN, with Löwdin's projections of the states", "program": "our DFT code", "known_error": "In our tests on 61 crystals, our DFT code and VASP agreed within 0.05 eV on a centre and 1 point on a share nine times in ten, but another choice of orbitals often changes a share by 10 to 60% of itself, and typically moves a centre by 0.1 eV, or by 0.3 for an early metal's d and 0.7 for a metal's p."}, "notes": ["Our DFT code projects the states on free atoms' orbitals, made orthogonal by Löwdin's method, and our own script averages over energy, so counts and shares are approximate.", "A shell's centre is the mean energy of the middle 80% of its filled states, over all its element's atoms, and its marks are the means around their 10% and 90% points. Its count includes its share of the bonds, so a formally empty shell has one too.", "Energies are from the Fermi level, and states are counted down to −12 eV, or −17 for La 5d, Sn 5s and Sn 5p. A shell may have gaps between its marks, so its centre is a mean and needn't be a level. Weight in a distant band can pull a mark far out, and the centre too.", "Densities of states are of both spins, and are converged to about 5%, except beside narrow peaks and in dips. Those at the Fermi level are averaged over about 0.1 eV, so beside a steep edge they take in its tail.", "The rest of the states lies in shells that aren't named, such as most elements' outer s, or in no orbital, as between the atoms. Most metals' empty p shells aren't projected on, so their neighbours' counts and shares take in part of that weight.", "The d shell of La is wide enough to take in part of the neighbours' states, so its weight in the filled states and at the Fermi level can be too high.", "The f shell of La is empty in the free atom, so its count is mixed in from other states, and its weight in the filled states and at the Fermi level depends much on the projection.", "These states are calculated without spin–orbit coupling, which would split Sn 5p.", "The remaining notes are on the crystal's structure and ground state.", "r²SCAN can give a metal moments that are too large, or that the real one lacks, and can choose the wrong order."], "caution": "The crystal's structure or ground state is in some doubt; see the notes after the results.", "values": {"filled_shells": {"La 5d": {"electrons_per_atom": 2.2, "centre_eV": -1.33, "lower_mark_eV": -4.1, "upper_mark_eV": -0.2}, "La 4f": {"electrons_per_atom": 0.1, "centre_eV": -1.08, "lower_mark_eV": -3.5, "upper_mark_eV": -0.1}, "Pd 4d": {"electrons_per_atom": 9.2, "centre_eV": -3.4, "lower_mark_eV": -3.7, "upper_mark_eV": -3.0}, "Sn 5s": {"electrons_per_atom": 1.4, "centre_eV": -6.93, "lower_mark_eV": -7.3, "upper_mark_eV": -6.2}, "Sn 5p": {"electrons_per_atom": 2.9, "centre_eV": -1.61, "lower_mark_eV": -2.5, "upper_mark_eV": -0.6}}, "states_at_the_fermi_level_per_eV_per_atom": 0.9, "mean_states_per_eV_per_atom_in_ranges_from_the_fermi_level": {"−1.5 to 0 eV": 0.92, "−0.3 to 0 eV": 1.06, "0 to 0.3 eV": 0.97, "0 to 1.5 eV": 1.21}, "shares_at_the_fermi_level_percent": {"La 5d": 72, "La 4f": 7, "Sn 5p": 7, "Pd 4d": 2, "the rest": 12}, "states_at_the_fermi_level_per_eV_per_atom_of_its_element": {"La 5d": 0.97, "La 4f": 0.095, "Pd 4d": 0.13, "Sn 5s": 0.018, "Sn 5p": 0.26}}, "structure": {"cell": {"a": 8.737, "c": 4.413}, "sites": [["La", "3f", 0.4136, 0, 0], ["La", "3g", 0.7565, 0, 0.5], ["Pd", "1a", 0, 0, 0], ["Sn", "2d", "1/3", "2/3", 0.5]], "relaxed_in": "r²SCAN", "starting_structure": "a calculated one from the Alexandria database"}, "ground_state": {"method": "r²SCAN", "program": "our DFT code", "energy_above_hull_meV_per_atom": 22, "magnetic_order": "antiferromagnetic", "kind_of_order_is_decided_in_this_method": false}, "notes_on_the_results": {"notes": ["Within 1.5 eV of the Fermi level the density of states, per eV and atom and averaged over about 0.1 eV, is highest (1.84) at the upper end of that range. Within 1.5 eV of the Fermi level it is lowest (0.49) at −0.95 eV.", "The remaining notes are on the crystal's structure and ground state.", "The magnetic order is undecided, since the lowest states are too close to rank with confidence.", "In its magnetic order, a distortion strains the crystal by up to 0.2% and shifts atoms by up to 0.02 Å, which is averaged out in the structure that is given."]}, "run_times": {"this_property": ["Our DFT code, r²SCAN single point with density of states (18 atoms, 96 k-points, 600-point k-mesh for the density of states, spin-polarised): 7.8 min on 16 vCPUs (AMD EPYC)."]}}